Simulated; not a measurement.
{"formula": "KPO2F2", "space_group": "Pnma", "property": "orbital make-up of the electronic states", "method": {"name": "r²SCAN, with Löwdin's projections of the states", "program": "our DFT code", "known_error": "In our tests on 61 crystals, our DFT code and VASP agreed within 0.05 eV on a centre and 1 point on a share nine times in ten, but another choice of orbitals often changes a share by 10 to 60% of itself, and typically moves a centre by 0.1 eV, or by 0.3 for an early metal's d and 0.7 for a metal's p."}, "notes": ["Our DFT code projects the states on free atoms' orbitals, made orthogonal by Löwdin's method, and our own script averages over energy, so counts and shares are approximate.", "A shell's centre is the mean energy of the middle 80% of its filled states, over all its element's atoms, and its marks are the means around their 10% and 90% points. Its count includes its share of the bonds, so a formally empty shell has one too.", "What a shell has below the lowest energy that is counted, as in the 2s bands of N, O and F, is left out, so its count can be short.", "Energies are from the valence-band top, and states are counted down to −12 eV, or −17 for K 3p. A shell may have gaps between its marks, so its centre is a mean and needn't be a level. Weight in a distant band can pull a mark far out, and the centre too.", "The shares of the highest filled and the lowest empty state are means over any states that are degenerate with them. Those within 0.3 eV can differ, since a flatter band nearby can outweigh that state.", "The remaining notes are on the crystal's structure and ground state.", "The gap in r²SCAN is typically 20 to 30% too narrow, by our tests."], "caution": "Some of these results are doubtful; see the notes after them.", "values": {"filled_shells": {"K 3p": {"electrons_per_atom": 6.0, "centre_eV": -10.36, "lower_mark_eV": -10.4, "upper_mark_eV": -10.3}, "P 3p": {"electrons_per_atom": 1.1, "centre_eV": -4.51, "lower_mark_eV": -7.5, "upper_mark_eV": -1.3}, "O 2p": {"electrons_per_atom": 5.0, "centre_eV": -1.56, "lower_mark_eV": -4.4, "upper_mark_eV": -0.2}, "F 2p": {"electrons_per_atom": 5.5, "centre_eV": -4.98, "lower_mark_eV": -7.8, "upper_mark_eV": -2.8}}, "shares_within_0.3_eV_of_the_valence_band_top_percent": {"O 2p": 92, "F 2p": 5, "P 3p": 1, "the rest": 2}, "shares_within_0.3_eV_of_the_conduction_band_bottom_percent": {"O 2p": 3, "F 2p": 2, "the rest": 95}, "shares_of_the_highest_filled_state_percent": {"O 2p": 92, "F 2p": 6, "P 3p": 1, "the rest": 2}, "shares_of_the_lowest_empty_state_percent": {"O 2p": 2, "F 2p": 2, "the rest": 96}}, "structure": {"cell": {"a": 7.803, "b": 6.218, "c": 7.624}, "sites": [["K", "4c", 0.145, 0.25, 0.1396], ["P", "4c", 0.1012, 0.25, 0.6902], ["O", "8d", 0.1039, 0.0419, 0.7834], ["F", "4c", 0.2492, 0.25, 0.5501], ["F", "4c", 0.4479, 0.25, 0.9442]], "relaxed_in": "r²SCAN", "starting_structure": "a measured one from the Crystallography Open Database"}, "ground_state": {"method": "r²SCAN", "program": "our DFT code", "energy_above_hull_meV_per_atom": 4, "magnetic_order": "none"}, "notes_on_the_results": {"notes": ["The highest energy at which K 3p holds most of the states is −10.26 eV, and the next band begins 1.55 eV above that.", "The rest of the states lies in shells that aren't named, such as most elements' outer s, or in no orbital, as between the atoms. At the conduction-band bottom it is so large that the named shells are a poor description. Most metals' empty p shells aren't projected on, so their neighbours' counts and shares take in part of that weight."]}, "run_times": {"this_property": ["Our DFT code, r²SCAN single point with density of states (24 atoms, 4×4×4 k-mesh, 504-point k-mesh for the density of states): 31 s on 16 vCPUs (AMD EPYC)."]}}